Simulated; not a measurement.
{"formula": "C19H14F3N3", "space_group": "P-1", "property": "orbital make-up of the electronic states", "method": {"name": "r²SCAN+rVV10, with Löwdin's projections of the states", "program": "our DFT code", "known_error": "In our tests on 61 crystals, our DFT code and VASP agreed within 0.05 eV on a centre and 1 point on a share nine times in ten, but another choice of orbitals often changes a share by 10 to 60% of itself, and typically moves a centre by 0.1 eV, or by 0.3 for an early metal's d and 0.7 for a metal's p."}, "notes": ["Our DFT code projects the states on free atoms' orbitals, made orthogonal by Löwdin's method, and our own script averages over energy, so counts and shares are approximate.", "A shell's centre is the mean energy of the middle 80% of its filled states, over all its element's atoms, and its marks are the means around their 10% and 90% points. Its count includes its share of the bonds, so a formally empty shell has one too.", "Energies are from the valence-band top, and states are counted down to −12 eV. A shell may have gaps between its marks, so its centre is a mean and needn't be a level. Weight in a distant band can pull a mark far out, and the centre too.", "The shares of the highest filled and the lowest empty state are means over any states that are degenerate with them. Those within 0.3 eV can differ, since a flatter band nearby can outweigh that state.", "The rest of the states lies in shells that aren't named, such as most elements' outer s, or in no orbital, as between the atoms.", "The remaining notes are on the crystal's structure and ground state.", "In a crystal of molecules, the gap in r²SCAN+rVV10 was typically 35 to 45% narrower than by G₀W₀ in our tests."], "caution": "Some of these results are doubtful; see the notes after them.", "structure": {"cell": {"a": 8.72, "b": 10.372, "c": 9.949, "alpha": 66.61, "beta": 63.42, "gamma": 71.37}, "sites": [["C", "2i", -0.0087, 0.2657, 0.0413], ["C", "2i", 0.029, 0.8008, 0.1546], ["C", "2i", 0.0343, 0.8809, 0.3512], ["C", "2i", 0.1012, 0.7197, 0.0481], ["C", "2i", 0.1098, 0.7975, 0.2535], ["C", "2i", 0.1261, 0.0277, 0.6452], ["C", "2i", 0.1325, 0.1079, 0.8415], ["C", "2i", 0.1244, 0.566, 0.6506], ["C", "2i", 0.1495, 0.1721, 0.0246], ["C", "2i", 0.2712, 0.6196, 0.0324], ["C", "2i", 0.2509, 0.4203, 0.4622], ["C", "2i", 0.2562, 0.1614, 0.1146], ["C", "2i", 0.255, 0.4507, 0.585], ["C", "2i", 0.3553, 0.9273, 0.7169], ["C", "2i", 0.3622, 0.8732, 0.6073], ["C", "2i", 0.3736, 0.3149, 0.3993], ["C", "2i", 0.3857, 0.3708, 0.6446], ["C", "2i", 0.4923, 0.7354, 0.4162], ["C", "2i", 0.4951, 0.7643, 0.5411], ["H", "2i", 0.0606, 0.6756, 0.8744], ["H", "2i", 0.0314, 0.6183, 0.5918], ["H", "2i", 0.0942, 0.8829, 0.4253], ["H", "2i", 0.0519, 0.5229, 0.7765], ["H", "2i", 0.1502, 0.4816, 0.4146], ["H", "2i", 0.1882, 0.6485, 0.6361], ["H", "2i", 0.2341, 0.7286, 0.2486], ["H", "2i", 0.2599, 0.5289, 0.1394], ["H", "2i", 0.3141, 0.5785, 0.9336], ["H", "2i", 0.3724, 0.672, 0.014], ["H", "2i", 0.3674, 0.294, 0.3035], ["H", "2i", 0.3931, 0.7984, 0.3674], ["H", "2i", 0.3916, 0.3925, 0.7402], ["H", "2i", 0.4418, 0.9099, 0.7751], ["N", "2i", 0.2049, 0.0252, 0.741], ["N", "2i", 0.2203, 0.9359, 0.5639], ["N", "2i", 0.2205, 0.0933, 0.9279], ["F", "2i", 0.1557, 0.1873, 0.2532], ["F", "2i", 0.3591, 0.0356, 0.1417], ["F", "2i", 0.3624, 0.2617, 0.0319]], "relaxed_in": "r²SCAN+rVV10", "starting_structure": "a measured one from the Crystallography Open Database"}, "values": {"filled_shells": {"C 2p": {"electrons_per_atom": 2.7, "centre_eV": -5.33, "lower_mark_eV": -9.7, "upper_mark_eV": -1.4}, "H 1s": {"electrons_per_atom": 0.7, "centre_eV": -5.87, "lower_mark_eV": -9.8, "upper_mark_eV": -3.4}, "N 2p": {"electrons_per_atom": 3.3, "centre_eV": -4.55, "lower_mark_eV": -9.5, "upper_mark_eV": -1.5}, "F 2p": {"electrons_per_atom": 5.1, "centre_eV": -6.69, "lower_mark_eV": -10.2, "upper_mark_eV": -4.9}}, "shares_within_0.3_eV_of_the_valence_band_top_percent": {"C 2p": 93, "N 2p": 5, "H 1s": 2, "the rest": 1}, "shares_within_0.3_eV_of_the_conduction_band_bottom_percent": {"C 2p": 72, "N 2p": 20, "H 1s": 2, "F 2p": 2, "the rest": 3}, "shares_of_the_highest_filled_state_percent": {"C 2p": 92, "N 2p": 5, "H 1s": 1, "the rest": 1}, "shares_of_the_lowest_empty_state_percent": {"C 2p": 72, "N 2p": 20, "H 1s": 3, "F 2p": 2, "the rest": 4}}, "ground_state": {"method": "r²SCAN+rVV10", "program": "our DFT code", "energy_above_hull_meV_per_atom": 262, "magnetic_order": "none"}, "notes_on_the_results": {"notes": ["What a shell has below the lowest energy that is counted, as in the 2s bands of N, O and F, is left out, so its count can be short. That limit may run through a band here, so the marks and centres of F 2p may depend on it.", "The remaining notes are on the crystal's structure and ground state.", "Its volume ends 9% smaller than in the measured structure from which it began. The calculation leaves out thermal and zero-point expansion."]}, "run_times": {"this_property": ["Our DFT code, r²SCAN+rVV10 single point with density of states (78 atoms, 36 k-points, 336-point k-mesh for the density of states): 2.7 min on 16 vCPUs (AMD EPYC)."]}}